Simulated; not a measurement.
{"formula": "Rb2LiFeH6", "space_group": "P-3m1", "property": "band gap", "method": {"name": "HSE06, without phonons or spin–orbit coupling", "program": "dft", "known_error": "In our tests on 44 magnetic insulators of 3d metals, HSE06 missed the measured gap, mostly an edge of absorption, by 0.7 eV on average, and was usually too wide."}, "notes": ["Whether the gap is direct is judged in the zone of the magnetic cell, which is twice as large as the crystal's primitive cell and folds its bands.", "HSE06 can open a false gap in a magnetic chalcogenide, pnictide or intermetallic compound of V, Cr, Fe, Co or Ni that is really a metal, or make a real gap far too wide: in one of our tests three times the measured one.", "Excitations within a partly filled d shell can absorb light far below this gap.", "The remaining notes are on the crystal's structure and ground state.", "r²SCAN can choose the wrong magnetic order, or give one to a crystal that really has none."], "caution": "The crystal's structure or ground state is in some doubt; see the notes after the results.", "structure": {"cell": {"a": 5.867, "c": 4.804}, "sites": [["Rb", "2d", "1/3", "2/3", 0.2561], ["Li", "1a", 0, 0, 0], ["Fe", "1b", 0, 0, 0.5], ["H", "6i", 0.1273, 0.8727, 0.7004]], "relaxed_in": "r²SCAN", "starting_structure": "a calculated one, made by putting other elements into a structure from the Materials Project or the Crystallography Open Database and relaxing it with the learned potential PET-OMat"}, "values": {"band_gap_eV": 3.51, "gap_type": "indirect, but nearly direct", "least_direct_gap_eV": 3.52}, "ground_state": {"method": "r²SCAN", "program": "dft", "energy_above_hull_meV_per_atom": 0, "band_gap_eV": 1.28, "magnetic_order": "antiferromagnetic"}, "notes_on_the_results": {"notes": ["The remaining notes are on the crystal's structure and ground state.", "In its magnetic order, a distortion strains the crystal by up to 0.3% and shifts atoms by up to 0.03 Å, which is averaged out in the structure that is given."]}, "run_times": {"this_property": ["HSE06 single point with band energies (20 atoms, 30 k-points, bands at 4 k-points, spin-polarised): 56 s on 16 vCPUs (Intel Xeon)."]}}